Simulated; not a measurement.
{"material": "amorphous SiO₂/largely crystalline HfO₂ with an oxide layer of 75% Ba and 25% Ta", "family": "dipole layers between amorphous silica and largely crystalline hafnia", "design": {"dopant": "Ta", "codopant": "Ba", "share": 75}, "added_cations_1e14_per_cm2": {"Ba": 5.44, "Ta": 1.81}, "method": "Learned potentials made this structure. NEP89 quenched the two films, and PET-MAD relaxed them, and then, with every mass set to 25 u, melted the middle of the stack at 5000 K, held it at 3200 K for 4.5 ps, cooled it to 1400 K in 9 ps and then to 100 K, and relaxed it. r²SCAN at 500 eV (PAW, Γ point, dipole correction) then relaxed it for up to 12 steps, towards 0.12 eV/Å. Atoms tagged 0 stayed where the potentials put them, and those tagged 2 moved as one body. The undoped stacks' and crystalline oxides' values were calculated beforehand in the DFT code, with the same PAW files. A threshold shift is the vacuum step of a blank, which is the same stack with a layer of HfO₂, less this stack's.", "check_against_measurements": "This method missed its check: for six elements, differences between mean shifts were 0.32 V off, where 0.25 was allowed and predicting no change gives 0.44. That supports a large change's direction, and not its size. The other quantities are unchecked. No measured shift was compared for Ba.", "limits": "There is no silicon channel, gate metal or fixed charge, and the layer was put at the interface by hand. The potentials have no explicit long-range electrostatics. PET-MAD's energies favour large dipoles more than r²SCAN's do, so it probably exaggerates differences between layers. The slab's free faces can set its gap. The melt's height is fixed by an assumed volume for each oxide, which the added thickness mostly repeats.", "note": "This is one small glass. Its step scatters from glass to glass by 0.6 to 1.2 V, depending on the layer, so only the mean of many is a prediction. A state's shares are as the DFT code divides it among the atoms, and another division would give other shares.", "zero_of_the_shifts": "The blank only adds HfO₂ to HfO₂, which should shift nothing, yet its vacuum step lies 0.26 ± 0.05 V from that of the stack with no layer, for an unknown cause. So the zero of these shifts is unsure by about that much, and those from the blank were mostly more negative than the measured ones.", "threshold_shift_of_all_cells_V": {"mean": -1.09, "standard_error": 0.079, "cells": 127, "mean_from_the_stack_with_no_layer": -0.825}, "r2SCAN": {"vacuum_step_hafnia_less_silica_eV": -2.284, "slab_gap_eV": 3.336, "highest_filled_state_shares": {"Si": 0.05, "O": 0.91, "Hf": 0.0, "Ba": 0.04, "Ta": 0.0}, "lowest_empty_state_shares": {"Si": 0.0, "O": 0.41, "Hf": 0.59, "Ba": 0.0, "Ta": 0.0}, "threshold_shift_V": 0.501, "largest_force_left_eV_per_angstrom": 0.1, "dopants": {"Ba": {"effective_coordination_number": 5.65, "oxygen_bond_angstrom": 2.745, "share_of_its_oxygens_on_Si": 0.57, "share_of_its_oxygens_on_Hf": 0.43}, "Ta": {"effective_coordination_number": 5.39, "oxygen_bond_angstrom": 1.964, "share_of_its_oxygens_on_Si": 0.27, "share_of_its_oxygens_on_Hf": 0.64}}, "Si_O_Si_bridges": 43, "oxygens_on_one_Si": 10, "O_O_bonds": 0}, "structure_from_the_learned_potentials": {"cell_angstrom": [10.5, 10.5, 30.0], "elements": "Si Si Si O O Si O Si O O O O O Si O Si O Si O O O Si O O Si O O O O O Si Si Si O Si Si O Si O O O O Si O Si O O O O O Si Si O O O Si Si O O O Si O O Si O O O O O O O O O O Hf O Hf Hf Hf O O Hf O O O O O O Hf Hf O Hf Hf O O Hf Hf O O Hf Hf Hf O O O Hf O Hf O Hf Hf O O O O O Hf O O Hf O O O O O O O O O O Hf O O O O O Hf O O Hf O O O Hf O Ba O O Ta Ba Ba O O Ba O Ba O O O Ta Ba O O", "tags": "0111111110000101010111011111001000110011111001111100000000010000100101112111222211211221122121221212212121112212111211221111212112112221212222211111111111111111111", "positions_angstrom": [[6.223, 4.49, 6.687], [6.478, 4.336, 9.808], [8.663, 2.451, 10.705], [5.094, 4.244, 10.681], [8.425, 9.189, 12.813], [1.352, 5.603, 10.807], [0.944, 5.065, 9.336], [9.557, 7.979, 12.669], [0.376, 5.482, 12.02], [4.187, 0.811, 6.036], [7.568, 8.087, 6.138], [6.368, 3.982, 8.215], [7.666, 4.291, 5.939], [3.907, 6.944, 13.943], [9.73, 7.758, 7.619], [6.175, 0.551, 14.553], [4.166, 2.169, 8.231], [8.719, 2.124, 13.764], [9.373, 4.705, 7.874], [8.841, 3.612, 14.306], [6.762, 10.314, 15.855], [1.801, 9.199, 13.116], [4.89, 8.663, 6.492], [1.711, 9.566, 11.519], [6.975, 9.444, 12.116], [7.048, 5.844, 10.005], [6.527, 8.082, 11.333], [7.076, 0.032, 10.948], [3.679, 10.112, 8.33], [10.27, 10.38, 7.347], [7.496, 0.177, 9.396], [9.988, 9.17, 8.361], [6.169, 7.696, 6.947], [6.127, 0.39, 8.512], [6.165, 7.204, 10.02], [4.2, 5.489, 11.209], [9.416, 6.224, 5.59], [9.2, 7.764, 6.085], [9.934, 3.325, 10.284], [2.747, 4.8, 11.178], [3.035, 8.165, 13.313], [0.392, 8.476, 13.534], [1.065, 8.47, 10.502], [8.571, 9.499, 9.038], [10.389, 3.931, 8.886], [4.449, 5.882, 12.788], [8.454, 1.482, 9.427], [7.362, 3.378, 10.734], [1.918, 7.12, 10.54], [7.166, 1.73, 14.056], [9.216, 4.729, 6.243], [3.746, 9.859, 6.71], [6.428, 7.874, 8.571], [5.076, 3.48, 6.082], [2.205, 9.547, 6.17], [0.645, 10.102, 6.014], [0.906, 2.618, 6.344], [0.977, 9.071, 8.981], [0.717, 1.18, 5.542], [4.612, 6.741, 10.259], [3.995, 2.358, 6.61], [5.842, 6.102, 6.649], [2.51, 2.918, 6.218], [4.596, 0.791, 8.993], [4.402, 0.901, 10.54], [0.59, 2.769, 7.964], [10.373, 3.712, 5.668], [10.063, 8.08, 11.098], [10.183, 8.895, 5.319], [5.133, 7.441, 14.798], [4.726, 1.292, 14.808], [2.791, 6.227, 14.954], [9.818, 4.628, 22.859], [6.326, 5.023, 19.058], [8.087, 6.223, 18.818], [4.517, 0.092, 21.107], [1.069, 0.493, 23.152], [6.318, 8.402, 24.249], [2.814, 3.155, 24.251], [6.318, 9.876, 22.86], [2.969, 5.389, 19.144], [9.657, 3.74, 20.68], [6.317, 1.903, 22.666], [10.495, 2.324, 19.742], [4.604, 5.308, 21.088], [4.566, 1.859, 24.624], [1.068, 1.864, 24.624], [4.773, 2.842, 20.484], [6.426, 3.952, 20.786], [9.818, 3.157, 24.252], [2.819, 9.878, 22.866], [9.965, 9.217, 20.465], [6.315, 3.154, 24.251], [4.414, 8.108, 20.476], [1.068, 7.112, 24.625], [9.821, 8.406, 24.253], [4.334, 1.267, 19.249], [2.818, 1.906, 22.666], [4.98, 2.077, 17.593], [4.568, 0.492, 23.151], [4.565, 5.74, 23.145], [1.064, 1.122, 18.58], [6.321, 7.152, 22.662], [9.741, 4.931, 19.018], [8.064, 1.859, 24.623], [3.684, 2.631, 16.094], [6.009, 0.005, 19.044], [2.96, 3.979, 20.603], [8.069, 7.109, 24.618], [1.067, 5.745, 23.149], [6.212, 9.32, 20.56], [1.064, 4.306, 24.678], [8.064, 5.29, 21.075], [2.549, 2.388, 19.488], [2.077, 2.532, 14.711], [4.566, 4.3, 24.672], [0.84, 6.27, 19.197], [1.072, 4.912, 20.948], [9.824, 1.908, 22.668], [2.818, 8.404, 24.251], [2.258, 3.963, 16.951], [10.49, 1.761, 16.988], [2.866, 10.258, 19.034], [7.885, 2.78, 20.257], [8.066, 4.301, 24.674], [8.111, 9.892, 20.998], [9.82, 9.878, 22.865], [1.063, 10.439, 21.08], [4.562, 4.511, 16.05], [6.317, 4.626, 22.859], [2.77, 9.268, 20.762], [2.484, 1.174, 16.914], [4.569, 7.107, 24.618], [2.816, 7.155, 22.664], [9.828, 7.158, 22.665], [1.39, 6.534, 17.336], [8.066, 5.74, 23.147], [1.373, 7.924, 20.263], [2.815, 4.628, 22.863], [8.068, 0.49, 23.152], [4.57, 9.549, 24.676], [8.066, 9.55, 24.677], [1.07, 9.554, 24.681], [4.897, 6.51, 19.384], [9.586, 7.494, 19.392], [0.398, 5.008, 14.381], [4.272, 6.973, 17.577], [8.975, 1.877, 12.164], [0.966, 1.012, 15.46], [9.031, 8.731, 15.808], [7.899, 1.486, 17.861], [2.074, 0.062, 13.894], [10.068, 10.217, 18.824], [6.915, 5.468, 14.767], [8.941, 6.831, 13.6], [3.294, 1.946, 12.309], [8.104, 6.482, 16.935], [0.888, 9.778, 16.096], [6.692, 7.635, 19.468], [3.09, 5.598, 16.775], [3.887, 9.345, 16.313], [9.773, 1.091, 14.485], [5.978, 10.008, 13.269]]}, "structure_after_r2SCAN": {"cell_angstrom": [10.5, 10.5, 30.0], "elements": "Si Si Si O O Si O Si O O O O O Si O Si O Si O O O Si O O Si O O O O O Si Si Si O Si Si O Si O O O O Si O Si O O O O O Si Si O O O Si Si O O O Si O O Si O O O O O O O O O O Hf O Hf Hf Hf O O Hf O O O O O O Hf Hf O Hf Hf O O Hf Hf O O Hf Hf Hf O O O Hf O Hf O Hf Hf O O O O O Hf O O Hf O O O O O O O O O O Hf O O O O O Hf O O Hf O O O Hf O Ba O O Ta Ba Ba O O Ba O Ba O O O Ta Ba O O", "tags": "0111111110000101010111011111001000110011111001111100000000010000100101112111222211211221122121221212212121112212111211221111212112112221212222211111111111111111111", "positions_angstrom": [[6.223, 4.49, 6.687], [6.574, 4.318, 9.794], [8.747, 2.394, 10.668], [5.219, 4.189, 10.678], [8.504, 9.165, 12.71], [1.428, 5.56, 10.811], [0.835, 5.137, 9.367], [9.612, 7.945, 12.611], [0.66, 5.341, 12.155], [4.187, 0.811, 6.036], [7.568, 8.087, 6.138], [6.368, 3.982, 8.215], [7.666, 4.291, 5.939], [3.942, 6.902, 13.798], [9.73, 7.758, 7.619], [6.276, 0.462, 14.449], [4.166, 2.169, 8.231], [8.811, 2.048, 13.689], [9.373, 4.705, 7.874], [8.932, 3.541, 14.208], [6.903, 10.237, 15.745], [1.845, 9.173, 13.04], [4.89, 8.663, 6.492], [1.712, 9.542, 11.45], [7.029, 9.392, 12.05], [7.142, 5.829, 9.985], [6.566, 8.026, 11.302], [7.082, 0.023, 10.923], [3.679, 10.112, 8.33], [10.27, 10.38, 7.347], [7.497, 0.177, 9.372], [9.988, 9.17, 8.361], [6.169, 7.696, 6.947], [6.127, 0.39, 8.512], [6.214, 7.157, 9.985], [4.246, 5.404, 11.072], [9.416, 6.224, 5.59], [9.2, 7.764, 6.085], [10.062, 3.222, 10.278], [2.826, 4.693, 10.88], [3.1, 8.185, 13.254], [0.444, 8.451, 13.478], [1.102, 8.404, 10.459], [8.571, 9.499, 9.038], [10.389, 3.931, 8.886], [4.394, 5.835, 12.639], [8.468, 1.474, 9.376], [7.512, 3.398, 10.71], [1.996, 7.085, 10.552], [7.26, 1.649, 13.956], [9.216, 4.729, 6.243], [3.746, 9.859, 6.71], [6.428, 7.874, 8.571], [5.076, 3.48, 6.082], [2.205, 9.547, 6.17], [0.645, 10.102, 6.014], [0.906, 2.618, 6.344], [0.977, 9.071, 8.981], [0.717, 1.18, 5.542], [4.669, 6.662, 10.141], [3.995, 2.358, 6.61], [5.842, 6.102, 6.649], [2.51, 2.918, 6.218], [4.596, 0.791, 8.993], [4.356, 0.921, 10.537], [0.59, 2.769, 7.964], [10.373, 3.712, 5.668], [10.119, 7.955, 11.048], [10.183, 8.895, 5.319], [5.197, 7.359, 14.631], [4.832, 1.16, 14.738], [2.848, 6.177, 14.81], [10.047, 4.462, 22.64], [6.548, 4.955, 18.817], [8.308, 6.138, 18.584], [4.738, 0.007, 20.876], [1.298, 0.327, 22.932], [6.547, 8.235, 24.029], [3.043, 2.989, 24.032], [6.547, 9.709, 22.64], [3.199, 5.302, 18.928], [9.873, 3.653, 20.451], [6.546, 1.737, 22.447], [10.781, 2.232, 19.638], [4.838, 5.214, 20.864], [4.795, 1.692, 24.405], [1.297, 1.697, 24.405], [4.998, 2.755, 20.284], [6.649, 3.871, 20.537], [10.047, 2.991, 24.032], [3.048, 9.712, 22.646], [10.188, 9.129, 20.244], [6.544, 2.987, 24.031], [4.652, 8.029, 20.288], [1.297, 6.945, 24.405], [10.05, 8.24, 24.034], [4.553, 1.212, 19.022], [3.047, 1.739, 22.446], [5.168, 2.086, 17.394], [4.796, 0.325, 22.931], [4.794, 5.574, 22.925], [1.257, 1.038, 18.398], [6.55, 6.985, 22.443], [9.956, 4.843, 18.796], [8.293, 1.692, 24.403], [3.844, 2.59, 15.869], [6.25, -0.034, 18.816], [3.181, 3.895, 20.371], [8.298, 6.942, 24.398], [1.296, 5.578, 22.929], [6.44, 9.259, 20.307], [1.293, 4.139, 24.458], [8.275, 5.19, 20.865], [2.776, 2.305, 19.277], [2.188, 2.501, 14.534], [4.795, 4.133, 24.453], [1.048, 6.196, 19.005], [1.298, 4.834, 20.742], [10.053, 1.741, 22.448], [3.048, 8.238, 24.032], [2.443, 3.92, 16.792], [10.669, 1.804, 16.879], [3.095, 10.178, 18.792], [8.107, 2.709, 19.981], [8.295, 4.135, 24.454], [8.331, 9.786, 20.806], [10.049, 9.712, 22.645], [1.292, 10.342, 20.855], [4.722, 4.474, 15.81], [6.546, 4.459, 22.64], [3.001, 9.193, 20.515], [2.658, 1.167, 16.73], [4.798, 6.94, 24.398], [3.046, 6.989, 22.445], [10.057, 6.991, 22.446], [1.556, 6.473, 17.157], [8.296, 5.574, 22.927], [1.598, 7.848, 20.05], [3.044, 4.461, 22.643], [8.296, 0.324, 22.932], [4.799, 9.382, 24.456], [8.295, 9.384, 24.457], [1.299, 9.387, 24.462], [5.12, 6.446, 19.181], [9.796, 7.409, 19.183], [0.381, 5.049, 14.594], [4.449, 6.935, 17.409], [9.099, 1.766, 12.1], [1.104, 1.019, 15.336], [9.198, 8.721, 15.749], [8.009, 1.494, 17.5], [2.09, 0.068, 13.76], [10.24, 10.145, 18.63], [6.988, 5.437, 14.496], [9.008, 6.792, 13.526], [2.644, 1.939, 11.826], [8.348, 6.37, 16.705], [1.057, 9.803, 16.047], [6.913, 7.568, 19.224], [3.287, 5.544, 16.595], [4.01, 9.293, 16.117], [9.838, 1.025, 14.46], [6.049, 9.885, 13.229]]}, "run_times": ["melt and quench of 2 cells with the learned potential PET-MAD, 64 runs (163 atoms): 2,052 to 5,131 s each on 4 vCPUs (AMD EPYC, Intel Xeon).", "r²SCAN relaxation, 128 runs (163 atoms): 124 to 1,197 s each on 16 vCPUs (AMD EPYC, Intel Xeon).", "HSE06 single point, 4 runs (163 atoms): 412 to 1,347 s each on 16 vCPUs (AMD EPYC, Intel Xeon)."]}